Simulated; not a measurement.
{"formula": "SrPtIn3", "space_group": "Pnma", "property": "orbital make-up of the electronic states", "method": {"name": "r²SCAN, with Löwdin's projections of the states", "program": "our DFT code", "known_error": "In our tests on 61 crystals, our DFT code and VASP agreed within 0.05 eV on a centre and 1 point on a share nine times in ten, but another choice of orbitals often changes a share by 10 to 60% of itself, and typically moves a centre by 0.1 eV, or by 0.3 for an early metal's d and 0.7 for a metal's p."}, "notes": ["Our DFT code projects the states on free atoms' orbitals, made orthogonal by Löwdin's method, and our own script averages over energy, so counts and shares are approximate.", "A shell's centre is the mean energy of the middle 80% of its filled states, over all its element's atoms, and its marks are the means around their 10% and 90% points. Its count includes its share of the bonds, so a formally empty shell has one too.", "Energies are from the Fermi level, and states are counted down to −12 eV, or −17 for In 5s and In 5p. A shell may have gaps between its marks, so its centre is a mean and needn't be a level. Weight in a distant band can pull a mark far out, and the centre too.", "Densities of states are of both spins, and are converged to about 5%, except beside narrow peaks and in dips. Those at the Fermi level are averaged over about 0.1 eV, so beside a steep edge they take in its tail.", "The rest of the states lies in shells that aren't named, such as most elements' outer s, or in no orbital, as between the atoms. Most metals' empty p shells aren't projected on, so their neighbours' counts and shares take in part of that weight.", "The empty d shell of Sr is projected on for the shares, and not for the counts.", "The d shell of Sr is wide enough to take in part of the neighbours' states, so its weight at the Fermi level can be too high.", "These states are calculated without spin–orbit coupling, which would split In 5p and Pt 5d."], "structure": {"cell": {"a": 9.093, "b": 4.55, "c": 12.046}, "sites": [["Sr", "4c", 0.1943, 0.25, 0.0033], ["Pt", "4c", 0.1092, 0.25, 0.3587], ["In", "4c", 0.0583, 0.25, 0.5865], ["In", "4c", 0.3582, 0.25, 0.7125], ["In", "4c", 0.3925, 0.25, 0.2943]], "relaxed_in": "r²SCAN", "starting_structure": "a calculated one from the Alexandria database"}, "values": {"filled_shells": {"Pt 5d": {"electrons_per_atom": 9.1, "centre_eV": -3.44, "lower_mark_eV": -4.8, "upper_mark_eV": -2.0}, "In 5s": {"electrons_per_atom": 1.2, "centre_eV": -5.55, "lower_mark_eV": -8.5, "upper_mark_eV": -1.7}, "In 5p": {"electrons_per_atom": 2.2, "centre_eV": -2.89, "lower_mark_eV": -7.0, "upper_mark_eV": -0.5}}, "states_at_the_fermi_level_per_eV_per_atom": 0.31, "mean_states_per_eV_per_atom_in_ranges_from_the_fermi_level": {"−1.5 to 0 eV": 0.48, "−0.3 to 0 eV": 0.38, "0 to 0.3 eV": 0.34, "0 to 1.5 eV": 0.32}, "shares_at_the_fermi_level_percent": {"In 5p": 55, "Sr 4d": 20, "Pt 5d": 11, "In 5s": 8, "the rest": 6}, "states_at_the_fermi_level_per_eV_per_atom_of_its_element": {"Sr 4d": 0.31, "Pt 5d": 0.17, "In 5s": 0.041, "In 5p": 0.28}}, "ground_state": {"method": "r²SCAN", "program": "our DFT code", "energy_above_hull_meV_per_atom": 30, "magnetic_order": "none"}, "notes_on_the_results": {"notes": ["Within 1.5 eV of the Fermi level the density of states, per eV and atom and averaged over about 0.1 eV, is highest (0.56) at −0.90 eV. Within 1.5 eV of the Fermi level it is lowest (0.26) at +1.20 eV."]}, "run_times": {"this_property": ["Our DFT code, r²SCAN single point with density of states, 2 runs (20 atoms, 96 k-points, 720-point k-mesh for the density of states): 1.8 to 3.0 min each on 16 vCPUs (Intel Xeon).", "Of these, the runs added for the analysis of the shells (methods run: r²SCAN) used 29 vCPU-minutes.", "Of these, the runs added for the analysis of the Fermi level (methods run: r²SCAN) used 48 vCPU-minutes.", "A calculation may also rest on runs that weren't added for it."]}}